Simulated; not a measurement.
{"formula": "La2Ru", "space_group": "Pnma", "property": "optical response and colour of a metal", "method": {"name": "r²SCAN", "program": "dft", "known_error": "In our tests on 21 metals, its reflectance near 633 nm missed the measured one by 4 percentage points in the median, but by 19 to 28 in copper, TiN and AuAl₂, and in an earlier test by 38 in VN."}, "notes": ["The spectrum is that of independent particles, without local fields or spin–orbit coupling. The free electrons' damping isn't calculated, but taken as 0.1 eV. The transitions between bands are smeared by 0.1 eV, and their lifetimes, which would smooth peaks and dips, are left out.", "A reflectance is a flat surface's at normal incidence, and the colour is that of its mirror reflection in daylight. They and ε are means over polarisations. The film is free-standing and has that mean ε, and the sunlight is AM1.5G. The sphere is far smaller than the wavelength, and a value for a range is a mean over photon energy. The dip is the lowest clear local minimum from 390 to 750 nm, and its place is only rough.", "r²SCAN misplaces the f levels of La, so the transitions from or to them are unreliable.", "The lowest plasmon is taken as the first energy at which ε₁ rises through zero with an ε₂ under 2, or under 5 if that zero is sharp. The strongest peak of energy loss can lie far higher. Over 8 eV ε₁ often grazes zero, so the plasmon can be many eV wide, and another zero could have counted. Its energy hasn't been tested against measurement."], "caution": "The crystal's structure or ground state is in some doubt; see the notes after the results.", "structure": {"cell": {"a": 13.467, "b": 4.231, "c": 6.746}, "sites": [["La", "4c", 0.0142, 0.25, 0.2373], ["La", "4c", 0.2415, 0.25, 0.9066], ["Ru", "4c", 0.3647, 0.25, 0.593]], "relaxed_in": "r²SCAN", "starting_structure": "a calculated one from the Alexandria database"}, "values": {"unscreened_plasma_energy_of_free_electrons_eV": 1.97, "least_unscreened_plasma_energy_over_polarisations_eV": 1.64, "polarisation_of_plasmon_and_onset": "along b", "lowest_plasmon_eV": 10.74, "interband_onset_eV": null, "reflectance_percent": {"450 nm": 53, "550 nm": 52, "633 nm": 53, "650 nm": 53}, "permittivity_at_633_nm": {"ε1": 2.9, "ε2": 22}, "dip_in_reflectance": {"wavelength_nm": 580, "reflectance_percent": 52}, "interband_ε2": {"0.5 eV": 60, "0.75 eV": 42, "1 eV": 29, "1.25 eV": 28, "1.5 eV": 24, "2 eV": 21, "3 eV": 17, "5 eV": 5.6}, "colour_CIELAB": {"L*": 78, "a*": 0, "b*": 0, "C*": 1}, "sunlight_absorbed_by_an_opaque_piece_percent": 45, "daylight_through_a_10_nm_film_percent": 22, "width_of_hyperbolic_range_eV": 0.0, "absorption_of_a_small_sphere_in_water_um2_per_um3": {"400 to 700 nm": 13, "700 to 1350 nm": 4.9}, "mean_interband_ε2_from_800_to_2500_nm": 35}, "ground_state": {"method": "r²SCAN", "program": "dft", "energy_above_hull_meV_per_atom": 37, "magnetic_order": "none"}, "notes_on_the_results": {"notes": ["The free electrons' plasma energy is 1.97 eV (1.9 along a, 2.3 along b and 1.6 along c). The plasmon is given for light polarised along b, where the crystal conducts best. That polarisation's ε₁ first rises through zero at 0.25 eV, but with an ε₂ of 125 that is too damped to count as a plasmon. The lowest zero that is sharp, or has little loss, is the plasmon at 10.74 eV.", "For light polarised along b, the ε₂ of the transitions between bands is already over 1 at 0.3 eV, the lowest energy that is looked at, so no onset is given. A clear window, in which it stays under 1 just above the plasmon, is looked for only where the plasmon lies under 5 eV.", "At 633 nm, depending on the polarisation, it reflects 55% along a, 50% along b and 53% along c, a contrast of 5 points.", "The absorption of a small sphere of it in water has no strong, clear peak between 0.5 and 5 eV, but rises to 93 μm² per μm³ by 5 eV. The sphere's plasmon needs ε₁ near −3.5 and a small ε₂.", "From 2.43 eV to 3.02 eV, ε₁ is negative for one polarisation and positive for another, and that is the widest of several such stretches. But to count as hyperbolic it has to be larger in size than ε₂ in both, and no such range is 0.05 eV wide. Within that stretch it comes nearest at 2.77 eV, where ε is −2.5 + 19i along a, 2.2 + 16i along b and −1.7 + 18i along c.", "The remaining notes are on the crystal's structure and ground state.", "The crystal's relaxation moved far from the starting structure.", "The crystal lies 37 meV per atom above another structure of this formula, one from OQMD in space group Pnma too but with its atoms arranged differently."]}, "run_times": {"this_property": ["r²SCAN single point with independent-particle optics (12 atoms, 160 k-points, 80-point k-mesh for the optics, 297 bands, k·p interpolation between the k-points): 10 min on 4 vCPUs (Intel Xeon)."]}}